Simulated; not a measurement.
{"formula": "PrAlO3", "space_group": "R-3c", "property": "relaxed structure and ground state", "method": {"name": "LDA", "program": "our DFT code", "in_general": "The crystal is relaxed with density functional theory in our DFT code, a plane-wave PAW code, using LDA, the local density approximation, with spin. DFT starts from a learned potential's guess (PET-MAD or PET-OMat) where that lies near the starting structure, and from the starting structure too where the guess goes far. A few collinear magnetic orders are tried wherever a moment survives, and the relaxation keeps the starting symmetry unless such an order lowers it. All this is at 0 K, for perfectly ordered crystals, without zero-point energy, spin–orbit coupling, a Hubbard U or long-range dispersion forces.", "caveats": ["Holding 4f in the core can leave false steps in formation energy against La and Lu, which keep it in the valence. We haven't measured them in LDA. A frozen 4f shell overstates the lanthanides' contraction. In our r²SCAN tests against measured cells, insulators' volumes were typically 2% too large with Pr or Nd and 1 to 2% too small with Dy to Tm, against 0.5% too large with Y, La or Lu.", "Its PAW files were made for PBE, and in tests two programs' LDA formation energies typically differed by 0.01 eV per atom, and by 0.02 in oxides.", "Our PAW files hold the 4f electrons of Pr in the core, as those of a trivalent ion, so its 4f moments and levels are left out unless a method treats that shell by name."]}, "notes": ["Pr is calculated as trivalent, with its 4f electrons held in the core, so their moment and levels are left out. Its PAW file is pslibrary's, regenerated by Quantum ESPRESSO 7.5's atomic code with an added f projector that was set by agreement with VASP.", "Holding 4f in the core can leave false steps in formation energy against La and Lu, which keep it in the valence. We haven't measured them in LDA. A frozen 4f shell overstates the lanthanides' contraction. In our r²SCAN tests against measured cells, insulators' volumes were typically 2% too large with Pr or Nd and 1 to 2% too small with Dy to Tm, against 0.5% too large with Y, La or Lu."], "structure": {"cell": {"a": 5.294, "c": 12.827}, "sites": [["Pr", "6a", 0, 0, 0.25], ["Al", "6b", 0, 0, 0], ["O", "18e", 0.4579, 0, 0.25]], "relaxed_in": "LDA", "starting_structure": "a calculated one from the Materials Project", "before_relaxation": {"space_group": "R-3c", "cell": {"a": 5.348, "c": 12.972}, "sites": [["Pr", "6a", 0, 0, 0.25], ["Al", "6b", 0, 0, 0], ["O", "18e", 0.4575, 0, 0.25]]}}, "values": {"volume_Å3_per_atom": 10.38, "density_g_per_cm3": 6.91, "formation_energy_eV_per_atom": -3.639, "band_gap_eV": 3.99, "least_direct_gap_eV": 3.99, "magnetic_order_without_4f_moments": "none"}, "notes_on_the_results": {"notes": ["Relaxed PrAlO₃: space group R-3c, 10 atoms in the primitive cell, 10.38 Å³ per atom, 6.91 g/cm³", "Neighbours: Pr has 12 O (3 at 2.42, 6 at 2.64 and 3 at 2.87 Å) [PrO₁₂ cuboctahedron]. Al has 6 O at 1.88 Å [AlO₆ octahedron]. O has 2 Al at 1.88 Å (166° apart) and 4 Pr (1 at 2.42, 2 at 2.64 and 1 at 2.87 Å). The shortest Pr–Al distance is 3.21 Å, Pr–Pr 3.73 Å and Al–Al 3.73 Å.", "Formation energy: −3.639 eV per atom, from double hcp Pr (space group P6_3/mmc), fcc Al (space group Fm-3m) and O₂ molecules.", "Magnetism: no moments survive from a start with parallel spins. Pr's 4f moment is left out, since its 4f electrons are held in the core.", "Band gap (LDA): 3.99 eV, direct, at Γ. The valence bands are as high at the zone-boundary point k = (0, 0.5, 1), to within 0.01 eV. Here k is in the reciprocal axes of the conventional cell."]}, "run_times": {"this_calculation": ["Our DFT code, LDA single point, 2 runs (10 atoms): 2 s (108 k-points, spin-polarised) and 2 s (7×7×7 k-mesh) on 4 vCPUs (AMD EPYC).", "Our DFT code, LDA relaxation (10 atoms, 108 k-points, 6 steps): 5 s on 4 vCPUs (AMD EPYC).", "Our DFT code, LDA single point with band energies, 2 runs (10 atoms, 108 k-points): 1 s (bands at 8 k-points) and 2 s (bands at 66 k-points) on 4 vCPUs (AMD EPYC).", "Together these used 48 vCPU-seconds."]}}